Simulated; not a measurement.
{"title": "A matched pair for the selective deposition of Mo: MoOF₄, with Hacac as the inhibitor, on TiN(100) and on Al₂O₃", "precursor": "MoOF₄ [tetrafluorooxomolybdenum]", "inhibitor": "Hacac [acetylacetone (enol)]", "co-reactant": "H₂ [hydrogen]", "series": ["Selective deposition: each precursor, after Hacac [acetylacetone (enol)], on two surfaces. The first is bare TiN(100), and the second is amorphous Al₂O₃ with 7.2 OH per nm²", "Selective deposition: MoOF₄ [tetrafluorooxomolybdenum], after each inhibitor, on two surfaces. The first is bare TiN(100), and the second is amorphous Al₂O₃ with 7.2 OH per nm²"], "method": "Plane-wave PAW DFT, on periodic slabs. Learned potentials quenched any glass and proposed the poses and paths, and r²SCAN+rVV10 refined the lowest, so it gives the structures, bond lengths and charges. The other functionals' energies are single points on those structures, with hybrids only where the slab has a gap. A lower pose or path may exist, and only a few sorts of first reaction were searched. On a layer those were up to three sorts at what is left of the surface, and one attack on the inhibitor.", "known_errors": "Such calculations failed our test of whether they predict a measured selectivity. A kinetic rule, which we fixed beforehand, turned their energies into a call of growth on one surface, on the other, or with no selectivity. It was right for 22 of 50 published cases (44%), where always saying “no selectivity” is right for 25. Of the 25 selective cases it got 6 and had 3 backwards, and it called 9 of the other 25 selective. Where all the functionals agreed it was right for 19 of 38. On 24 further cases it got 11, as does that same guess. This tests the slabs, the energies and that rule together, and says nothing of any one energy's accuracy. The simpler comparisons of rates that are given here weren't tested themselves, and neither they nor the methods' agreement should be read as a forecast of whether or where a film grows. Each surface is one small, ideal patch, which is taken to stay as it is. A rate is that of the most reactive site that was found, however scarce, so a face with few such sites can seem as reactive as one with many. Steps, grain boundaries, dirt, later reactions, the precursor's decomposition in the gas and the growth of nuclei are left out, so a ratio of first steps' rates isn't a film's selectivity. This method's transition states missed our check against measurements: r²SCAN+rVV10 put 18 of 19, mostly of small molecules on silicon and metals, lower against the gas than experiments do, and was off by 0.38 eV on average (76% of their mean size, or 3.7 decades in a rate at 250 °C), and rev-vdW-DF2 by 0.30 eV (59%). A second check judged r²SCAN+rVV10's mean errors by pass marks that we fixed beforehand. Its measurements are mostly of small molecules, and its desorptions mostly of weakly bound ones, near 200 K. The 55 free-energy barriers to desorption from metals were 22% off, mostly too high, which passes, but is no better than guessing one value for all (rev-vdW-DF2 was 30% off, mostly too low, and misses). Without Au and Ag r²SCAN+rVV10's error is 32%, which would miss. The 31 on bare oxides and graphite were 18% off, which passes (rev-vdW-DF2 was 29% off, and misses). The 20 prefactors of desorption were 1.5 decades off, mostly too high, which only just passes, but is no better than guessing one value for all. The 16 free-energy barriers to a first reaction on metals were 26% off, mostly too low, which misses (rev-vdW-DF2 was 26% off, mostly too low, and misses). The 14 free-energy barriers to a layer's decomposition on metals were 51% off, mostly too high, which misses, and is no better than guessing one value for all (rev-vdW-DF2 was 50% off, and misses). The worst was four times too high, in a perfect layer that left its fragments no free site, and 3 more layers gave no value. The 10 chances that a precursor reacts at a collision were 4.2 decades off, too high in 8, which misses, and is no better than guessing one value for all (rev-vdW-DF2 was 4.0 decades off, too high in 8, and misses). About half of those references are our estimates from the dose that saturates a face, whereas the calculation is for its best site. The 12 chances that H₂ or CH₄ reacts at a collision with a metal were 1.6 decades off, too high in 12, which passes (rev-vdW-DF2 was 1.0 decades off, too high in 10, and passes). The 43 full layers' densities were 27% off, which misses. On metals the outcome was right for 42 of 43 molecules that react on heating, and 18 of 27 that leave whole, which misses. Another 5 of its slowest cases hadn't ended. No rate was checked for a precursor of Mo, Ru or Hf, on a native oxide, or for any precursor on a layer. The Al₂O₃ slab isn't in its lowest form. The values here count from the slab as it was prepared, unless they say otherwise.", "definitions": "Energies are electronic ones, in eV, with no zero-point term. A binding energy, a top and a reaction energy count from the surface and the molecule apart, and are negative where they lie lower. A reaction's top is its highest saddle, or what stands in for one, and its products may lie higher still. Its barrier is that top above the whole molecule's bound state, as it's given. No barrier was searched between that state and the gas or a path's start, so the desorption barrier is taken as the binding's size. A reaction's values are those of the site where its path was followed, and its product may lie lower at another. A table of the fastest reaction's rates takes each method's own fastest at each temperature. But on a layer each reaction's way in from the gas was followed too, and gives the top where it's the harder step. A layer's loss counts from the intact layer, with any co-reactant apart. It's that of one of the better-held molecules, so a weaker one may go sooner, and the last ones later. A method that has no value for it is given r²SCAN+rVV10's in the fates. Those and the uptakes are a freshly dosed layer's, before any co-reactant. A star marks what is bound to the surface, and ·H a molecule or ligand that has taken up a hydrogen.", "rates": {"about": "Rates are by transition-state theory, from each named method's energies on r²SCAN+rVV10's structures, with a value for each temperature. The spread is the range of the methods' logarithms. rev-vdW-DF2 and optB88-vdW are close kin, so their agreement shows little. Gases are ideal, with their translation, rigid rotation, symmetry number and spin. Calculated vibrations are r²SCAN+rVV10's harmonic ones, of the whole molecule and of the surface's light atoms that it engages. A small imaginary one counts as real, and any under 50 cm⁻¹ is raised to that. Vibrations from the clean face are r²SCAN+rVV10's harmonic ones for the same sort of state without the inhibitor, so they leave out any entropy that crowding takes. Estimated vibrations come from a rule of ours, which turns a gas's rigid motions into soft vibrations and is fitted to calculated ones, so their prefactors are only typical ones. On 919 calculated states, most of them outside that fit, it misses the free energy's thermal part by 12% on average (about 13-fold in a rate at 280 °C), and by far more with bulky ligands, so it's shifted to match a like calculated state where there is one. Every site is taken to cover 0.2 nm², to match the calculated one, to ignore its neighbours and to trap each molecule that strikes it while it's empty. Desorption follows from that by detailed balance. “At once” marks a constant over kT/h, about 10¹³ s⁻¹, where this theory fails and no spread is given. A reaction's rate is how fast an unreacted site is converted for good, if that were its only reaction. A product can fall back until its by-product leaves, or until a further step uses it up, which is assumed to take a second. Only the time that a site spends unreacted is counted, so a rate can exceed that step's. A layer's group that leaves as a molecule counts as lost only once it's in the gas. An H atom that splits off an arriving molecule on a metal is assumed not to return. The rate includes the wait for a molecule, so it can't exceed the collisions, and methods that all reach that limit may still differ on the barrier. Tunnelling, other conformers and a weakly bound molecule's free gliding are left out, so the spread isn't the whole error. These are single steps on an ideal face, and not rates of growth.", "celsius": [250, 400, 550], "pressures_Pa": {"precursor": 10, "inhibitor": 100, "co-reactant": 100}}, "surfaces": {"TiN(100)": {"is": "bare TiN(100)", "work_function_eV": {"r²SCAN+rVV10": 2.79}}, "Al₂O₃": {"is": "amorphous Al₂O₃ with 7.2 OH per nm²", "note": "This is one patch of 1.1 nm² of one glass, whose sites differ from each other and from other patches'.", "its_form_here": "These are the values of another form of the surface, 0.12 eV below the prepared one in r²SCAN+rVV10, to which it relaxed once a molecule was taken off.", "slab's_band_edges_from_the_vacuum_eV": {"r²SCAN+rVV10": {"highest_filled": -6.14, "lowest_empty": -1.77}, "HSE06-D3(BJ)": {"highest_filled": -6.93, "lowest_empty": -1.56}}}}, "precursor_on_the_clean_surfaces": {"TiN(100)": {"cell": "1.16 nm², 104 atoms before the gas, 3×3 k-points and 570 eV", "whole_molecule": {"held_by": "1 bond between its O and the face's Ti, 3 bonds between its F and the face's Ti and 1 bond between its Mo and the face's N", "shortest_distances_Å": {"its O to the face's Ti": 1.79, "its F to the face's Ti": 1.99, "its Mo to the face's N": 2.11}, "its_most_stretched_bond": "Mo–O, by 18%", "bader_charge_of_the_bound_molecule_e": -1.66, "binding_energy_eV": {"r²SCAN+rVV10": -5.26, "rev-vdW-DF2": -4.16, "optB88-vdW": -4.47, "spread": "1.10 eV (21%)"}, "vibrations": "calculated", "desorption": {"log10_prefactor_per_second_at_400_C": 17.7, "log10_rate_constant_per_second": {"r²SCAN+rVV10": [-31.9, -20.8, -13.8], "rev-vdW-DF2": [-21.3, -12.6, -7.1], "optB88-vdW": [-24.3, -14.9, -9.0], "spread": [10.6, 8.2, 6.7]}}}, "fastest_reaction_by_r²SCAN+rVV10_at_400_C": {"equation": "MoOF₄ → MoOF₃* + F*", "doubts": ["Some of these results are doubtful; see the notes after them."], "sort": "scission of its Mo–F bond", "lengths_at_its_top_Å": {"Mo–F, parting": 2.92}, "bader_charge_of_the_gas's_atoms_at_its_end_e": -2.04, "reaction_energy_eV": {"r²SCAN+rVV10": -5.47, "rev-vdW-DF2": -4.56, "optB88-vdW": -4.87, "spread": "0.91 eV (17%)"}, "vibrations": "calculated", "log10_prefactor_per_second_at_400_C": 12.5, "notes_on_the_results": {"doubts": ["By r²SCAN+rVV10 at 400 °C its product mostly falls back, so its rate rests on the assumed further step, and would be higher if that is quicker."]}}, "other_reactions": [{"equation": "MoOF₄ → MoF₄* + O*", "r²SCAN+rVV10": {"reaction_energy_eV": -4.52}, "notes_on_the_results": {"doubts": ["At 400 °C its product mostly falls back."]}}]}, "Al₂O₃": {"cell": "1.11 nm², 111 atoms before the gas, 1×1 k-points and 570 eV", "whole_molecule": {"held_by": "1 bond between its F and the face's Al, 1 bond between its Mo and the face's O, 1 hydrogen bond between its O and the face's H and 1 hydrogen bond between its F and the face's H", "shortest_distances_Å": {"its F to the face's Al": 1.79, "its Mo to the face's O": 1.92, "its O to the face's H": 2.12}, "its_most_stretched_bond": "Mo–F, by 18%", "bader_charge_of_the_bound_molecule_e": -0.47, "binding_energy_eV": {"r²SCAN+rVV10": -2.09, "rev-vdW-DF2": -1.74, "optB88-vdW": -1.94, "HSE06-D3(BJ)": -2.1, "ωB97M-V": -2.03, "spread": "0.36 eV (17%)"}, "vibrations": "calculated", "desorption": {"log10_prefactor_per_second_at_400_C": 17.3, "log10_rate_constant_per_second": {"r²SCAN+rVV10": [-1.6, 2.6], "rev-vdW-DF2": [1.8, 7.5], "optB88-vdW": [-0.1, 3.8, 6.2], "HSE06-D3(BJ)": [-1.7, 2.6, 5.2], "ωB97M-V": [-1.0, 3.1, 5.6]}}}, "fastest_reaction_by_r²SCAN+rVV10_at_400_C": {"equation": "O–H* + MoOF₄ → O–MoOF₃* + HF", "sort": "exchange of its F with the face's O–H", "lengths_at_its_top_Å": {"O–H, parting": 1.19, "H–F, forming": 1.18, "Mo–O, forming": 1.89}, "reaction_energy_with_the_by_product_in_the_gas_eV": {"r²SCAN+rVV10": -1.12, "rev-vdW-DF2": -0.92, "optB88-vdW": -1.07, "HSE06-D3(BJ)": -1.29, "ωB97M-V": -1.19, "spread": "0.37 eV (33%)"}, "desorption_barrier_of_the_by_product_eV": {"r²SCAN+rVV10": 0.48, "rev-vdW-DF2": 0.37, "optB88-vdW": 0.43, "HSE06-D3(BJ)": 0.4, "ωB97M-V": 0.46, "spread": "0.11 eV (23%)"}, "vibrations": "calculated", "log10_prefactor_per_second_at_400_C": 12.5}, "other_reactions": [{"equation": "MoOF₄ → MoOF₃* + F*, with one of the face's OH pulled off it and onto the Mo", "r²SCAN+rVV10": {"reaction_energy_eV": -2.14}, "notes_on_the_results": {"doubts": ["At 400 °C its product mostly falls back."]}}]}}, "inhibitor_on_the_clean_surfaces": {"TiN(100)": {"cell": "1.16 nm², 104 atoms before the gas, 3×3 k-points and 540 eV", "whole_molecule": {"held_by": "2 bonds between its O and the face's Ti and 1 bond between its C and the face's Ti", "shortest_distances_Å": {"its O to the face's Ti": 1.99, "its C to the face's Ti": 2.27}, "its_most_stretched_bond": "C–O, by 14%", "bader_charge_of_the_bound_molecule_e": -1.17, "binding_energy_eV": {"r²SCAN+rVV10": -2.19, "rev-vdW-DF2": -1.7, "optB88-vdW": -1.95, "spread": "0.49 eV (22%)"}, "vibrations": "calculated", "desorption": {"log10_prefactor_per_second_at_400_C": 19.6, "log10_rate_constant_per_second": {"r²SCAN+rVV10": [-0.6, 4.0, 6.8], "rev-vdW-DF2": [4.1, 7.6, 9.7], "optB88-vdW": [1.8, 5.8, 8.3], "spread": [4.7, 3.6, 2.9]}}}, "fastest_reaction_by_r²SCAN+rVV10_at_400_C": {"equation": "Hacac → acac* + H*, by O–H scission, with the H going to the face's N", "doubts": ["Some of these results are doubtful; see the notes after them."], "sort": "scission of its O–H bond at the face's N", "lengths_at_its_top_Å": {"O–H, parting": 1.14, "H–N, forming": 1.37}, "bader_charge_of_the_gas's_atoms_at_its_end_e": -0.5, "vibrations": "calculated", "log10_prefactor_per_second_at_400_C": 14.4, "notes_on_the_results": {"doubts": ["By r²SCAN+rVV10 at 400 °C its H could return within a second, so its rate holds only if that H is carried off."]}}, "other_reactions": [{"equation": "Hacac → C₅H₇O₂* + H*, by C–H scission, with the H going to the face's N", "notes_on_the_results": {"doubts": ["At 400 °C its product mostly falls back."]}}]}, "Al₂O₃": {"cell": "1.11 nm², 111 atoms before the gas, 1×1 k-points and 540 eV", "whole_molecule": {"held_by": "1 bond between its O and the face's Al and 1 hydrogen bond between its O and the face's H", "shortest_distances_Å": {"its O to the face's Al": 1.96, "its O to the face's H": 1.96}, "bader_charge_of_the_bound_molecule_e": -0.01, "binding_energy_eV": {"r²SCAN+rVV10": -1.44, "rev-vdW-DF2": -1.28, "optB88-vdW": -1.52, "HSE06-D3(BJ)": -1.39, "ωB97M-V": -1.5, "spread": "0.24 eV (17%)"}, "vibrations": "calculated", "desorption": {"log10_prefactor_per_second_at_400_C": 18.6, "log10_rate_constant_per_second": {"r²SCAN+rVV10": [6.1, 8.9, 10.7], "rev-vdW-DF2": [7.7, 10.1, 11.7], "optB88-vdW": [8.3, 10.2], "HSE06-D3(BJ)": [6.6, 9.3, 11.0], "ωB97M-V": [5.6, 8.5, 10.3]}}}, "fastest_reaction_by_r²SCAN+rVV10_at_400_C": {"equation": "OH* + Hacac → acac* + H₂O", "sort": "condensation of its O–H with the face's O–H group", "lengths_at_its_top_Å": {"O–H, parting": 1.65, "H–O, forming": 0.99, "Al–O, forming": 2.44}, "reaction_energy_with_the_by_product_in_the_gas_eV": {"r²SCAN+rVV10": -0.27, "rev-vdW-DF2": -0.13, "optB88-vdW": -0.3, "HSE06-D3(BJ)": -0.29, "ωB97M-V": -0.36, "spread": "0.23 eV (85%)"}, "the_same_with_the_product_settled_to_a_lower_form_which_the_rates_do_not_use_eV": {"r²SCAN+rVV10": -0.67, "rev-vdW-DF2": -0.56, "optB88-vdW": -0.74, "HSE06-D3(BJ)": -0.71, "ωB97M-V": -0.78, "spread": "0.22 eV (33%)"}, "desorption_barrier_of_the_by_product_eV": {"r²SCAN+rVV10": 0.91, "rev-vdW-DF2": 0.77, "optB88-vdW": 0.84, "HSE06-D3(BJ)": 0.76, "ωB97M-V": 0.88, "spread": "0.15 eV (16%)"}, "vibrations": "calculated", "log10_prefactor_per_second_at_400_C": 13.1}, "other_reactions": [{"equation": "Hacac → acac* + H*, by O–H scission", "doubts": ["Some of these results are doubtful; see the notes after them."], "notes_on_the_results": {"doubts": ["At 400 °C its product mostly falls back.", "Another proposed path, which might be lower, came to nothing in DFT.", "Its reaction energy is that of a lower form of the product, to which no way was calculated."]}}]}}, "inhibitor_layers": {"TiN(100)": {"form": "a layer of C₅H₇O₂ from Hacac, held by O–Ti bonds (Hacac → C₅H₇O₂* + ½ H₂)", "doubts": ["Some of these results are doubtful; see the notes after them."], "molecules_in_the_cell": 6, "molecules_per_nm2": 3.4, "height_Å": 5.0, "bonds_to_the_face": {"O–Ti": {"for_each_molecule": 2.0, "mean_Å": 1.98}}, "share_of_the_face_hidden_from_above": 0.95, "widest_opening_from_above_Å": 0.7, "widest_opening_with_one_missing_Å": 2.2, "energy_of_adding_the_first_eV": {"r²SCAN+rVV10": -2.22, "rev-vdW-DF2": -1.87, "optB88-vdW": -2.12, "spread": "0.35 eV (16%)"}, "loss_by_H₂": {"equation": "C₅H₇O₂* + H₂ → Hacac + H*", "reaction_energy_with_the_by_product_in_the_gas_eV": {"r²SCAN+rVV10": 2.23, "rev-vdW-DF2": 1.91, "optB88-vdW": 2.25, "spread": "0.34 eV (15%)"}, "vibrations": "calculated", "log10_rate_per_molecule_per_second": {"r²SCAN+rVV10": [-11.6, -6.8, -4.0], "rev-vdW-DF2": [-9.2, -6.4, -4.7], "optB88-vdW": [-11.8, -7.1, -4.7], "spread": [2.6, 0.7, 0.7]}}, "notes_on_the_results": {"doubts": ["The program warned of the cell with 3 molecules (density in vacuum).", "The program warned of the cell with 4 molecules (density in vacuum).", "The program warned of the cell with 5 molecules (density in vacuum).", "The program warned of the cell with 7 molecules (density in vacuum).", "The program warned of the layer with a hole (density in vacuum)."]}}, "Al₂O₃": {"form": "a layer of C₅H₇O₂ from Hacac, held by O–Al bonds, in place of some of the face's OH (Hacac + OH* → C₅H₇O₂* + H₂O)", "molecules_in_the_cell": 4, "molecules_per_nm2": 3.6, "height_Å": 4.0, "bonds_to_the_face": {"O–Al": {"for_each_molecule": 2.0, "mean_Å": 1.92}}, "hydrogen_bonds": {"the face's O–H to its O": {"for_each_molecule": 0.5, "mean_Å": 2.01}}, "share_of_the_face_hidden_from_above": 0.92, "widest_opening_from_above_Å": 2.2, "widest_opening_with_one_missing_Å": 2.4, "face's_protons_left_in_the_cell": {"O–H": 4}, "energy_of_adding_the_first_eV": {"r²SCAN+rVV10": -0.67, "rev-vdW-DF2": -0.56, "optB88-vdW": -0.74, "HSE06-D3(BJ)": -0.71, "ωB97M-V": -0.78, "spread": "0.22 eV (33%)"}, "loss_by_heat": {"equation": "C₅H₇O₂* + H* → Hacac", "doubts": ["Some of these results are doubtful; see the notes after them."], "reaction_energy_with_the_by_product_in_the_gas_eV": {"r²SCAN+rVV10": 1.17, "rev-vdW-DF2": 1.03, "optB88-vdW": 1.34, "HSE06-D3(BJ)": 0.94, "ωB97M-V": 1.32, "spread": "0.40 eV (34%)"}, "vibrations": "calculated", "log10_rate_per_molecule_per_second": {"r²SCAN+rVV10": [3.4, 5.6, 7.0], "rev-vdW-DF2": [2.9, 5.2, 6.7], "optB88-vdW": [2.8, 5.2, 6.7], "HSE06-D3(BJ)": [4.0, 6.1, 7.4], "ωB97M-V": [2.9, 5.2, 6.7], "spread": [1.2, 0.9, 0.7]}, "notes_on_the_results": {"doubts": ["The layer is crowded, in that its weakest molecule gains 0.7 eV less than a lone one in r²SCAN+rVV10. Any one molecule's loss can relieve that, so a fast loss may only thin the layer."]}}, "loss_by_H₂": {"equation": "C₅H₇O₂* + H₂ → Hacac + H*", "doubts": ["Some of these results are doubtful; see the notes after them."], "reaction_energy_with_the_by_product_in_the_gas_eV": {"r²SCAN+rVV10": 2.18, "rev-vdW-DF2": 1.85, "optB88-vdW": 2.22, "HSE06-D3(BJ)": 1.83, "ωB97M-V": 2.35, "spread": "0.52 eV (24%)"}, "vibrations": "calculated", "log10_rate_per_molecule_per_second": {"r²SCAN+rVV10": [-13.4, -9.6, -7.2], "rev-vdW-DF2": [-13.2, -9.5, -7.1], "optB88-vdW": [-13.5, -9.7, -7.3], "HSE06-D3(BJ)": [-12.9, -9.2, -6.9], "ωB97M-V": [-13.3, -9.5, -7.1], "spread": [0.6, 0.5, 0.4]}, "notes_on_the_results": {"doubts": ["The layer is crowded, in that its weakest molecule gains 0.7 eV less than a lone one in r²SCAN+rVV10. Any one molecule's loss can relieve that, so a fast loss may only thin the layer."]}}}}, "precursor_on_a_full_layer": {"TiN(100)": {"doubts": ["Some of these results are doubtful; see the notes after them."], "not_searched": ["The clean face's reaction MoOF₄ → MoF₄* + O* wasn't searched here."], "whole_molecule": {"held_by": "the charge that it has traded with the surface, with no bond or hydrogen bond, going by distances", "shortest_distances_Å": {"its F to an inhibitor's H": 2.15}, "height_of_its_Mo_above_the_undisturbed_layer's_highest_heavy_atom_Å": 2.6, "bader_charge_of_the_bound_molecule_e": -0.9, "binding_energy_eV": {"r²SCAN+rVV10": -1.86, "rev-vdW-DF2": -1.43, "optB88-vdW": -1.66, "spread": "0.43 eV (23%)"}, "vibrations": "estimated", "desorption": {"log10_prefactor_per_second_at_400_C": 15.9, "log10_rate_constant_per_second": {"r²SCAN+rVV10": [-0.6, 3.1], "rev-vdW-DF2": [3.5, 6.3, 8.0], "optB88-vdW": [1.3, 6.6]}}}, "fastest_reaction_by_r²SCAN+rVV10_at_400_C": {"equation": "MoOF₄ → MoOF₃* + F*", "doubts": ["Some of these results are doubtful; see the notes after them."], "sort": "scission of its Mo–F bond", "lengths_at_its_top_Å": {"Mo–F, parting": 2.59}, "vibrations": "from the clean face and estimated", "log10_prefactor_per_second_at_400_C": 10.8, "notes_on_the_results": {"doubts": ["By r²SCAN+rVV10 at 400 °C its product mostly falls back, so its rate rests on the assumed further step, and would be higher if that is quicker."]}}, "note_on_the_rates": "They take the molecule to wait as the bound ion, whose coverage isn't known. An empty site's rate, which is an upper limit, has a log10 of -3.2 at 400 °C in r²SCAN+rVV10.", "other_reactions": [{"equation": "[C₅H₇O₂]* + MoOF₄ → F* + [C₅H₇O₂]MoOF₃*, where the inhibitor's group is in square brackets", "notes_on_the_results": {"doubts": ["At 400 °C its product mostly falls back."]}}], "notes_on_the_results": {"doubts": ["The bound precursor is partly or wholly an ion, with no bond to the face or the layer. Such ions repel, so this binding holds only for about one to a cell, and doesn't show that they would fill the sites. No hybrid checked that transfer of charge, which semilocal functionals tend to overstate."]}}}, "precursor_on_a_layer_with_one_molecule_missing": {"TiN(100)": {"not_searched": ["No further reaction was searched, since in the learned potential the precursor reacts freely with the face itself."], "whole_molecule": {"held_by": "bonding of its O to the face's Ti, bonding of its F to the face's Ti, bonding of its Mo to the face's N and bonding of its Mo to an inhibitor's O", "shortest_distances_Å": {"its F to the face's Ti": 1.98, "its O to the face's Ti": 1.81}, "height_of_its_Mo_above_the_undisturbed_layer's_highest_heavy_atom_Å": -2.1, "bader_charge_of_the_bound_molecule_e": -1.66, "binding_energy_eV": {"r²SCAN+rVV10": -3.64, "rev-vdW-DF2": -2.81, "optB88-vdW": -3.18, "spread": "0.83 eV (23%)"}, "vibrations": "estimated", "desorption": {"log10_prefactor_per_second_at_400_C": 18.4, "log10_rate_constant_per_second": {"r²SCAN+rVV10": [-16.1, -8.4, -3.5], "rev-vdW-DF2": [-8.2, -2.2, 1.5], "optB88-vdW": [-11.6, -4.9, -0.7], "spread": [7.9, 6.2, 5.0]}}}, "fastest_reaction_by_r²SCAN+rVV10_at_400_C": {"equation": "MoOF₄ → MoOF₃* + F*", "sort": "scission of its Mo–F bond", "lengths_at_its_top_Å": {"Mo–F, parting": 2.52}, "vibrations": "from the clean face and estimated", "log10_prefactor_per_second_at_400_C": 13.2}}, "Al₂O₃": {"note": "These take the layer as given, though r²SCAN+rVV10 doesn't show it to stay at 250 or 400 or 550 °C.", "cell": "1.11 nm², with 147 atoms in the slab and its layer, 1×1 k-points and a cutoff of 570 eV", "doubts": ["Some of these results are doubtful; see the notes after them."], "whole_molecule": {"held_by": "bonding of its Mo to the face's O, hydrogen bonding of its O to the face's H and hydrogen bonding of its F to the face's H", "shortest_distances_Å": {"its F to the face's H": 1.99, "its O to the face's H": 1.94, "its Mo to the face's O": 2.0}, "height_of_its_Mo_above_the_undisturbed_layer's_highest_heavy_atom_Å": -1.8, "bader_charge_of_the_bound_molecule_e": -0.32, "binding_energy_eV": {"r²SCAN+rVV10": -1.29, "rev-vdW-DF2": -0.98, "optB88-vdW": -1.23, "HSE06-D3(BJ)": -1.16, "spread": "0.31 eV (24%)"}, "vibrations": "estimated", "desorption": {"log10_prefactor_per_second_at_400_C": 17.8, "log10_rate_constant_per_second": {"r²SCAN+rVV10": [5.9, 8.6, 10.2], "rev-vdW-DF2": [8.9, 10.9, 12.1], "optB88-vdW": [6.4, 9.0, 10.6], "HSE06-D3(BJ)": [7.1, 9.5, 11.0], "spread": [3.0, 2.3, 1.9]}}}, "other_reactions": [{"equation": "[C₅H₇O₂]* + MoOF₄ → F* + [C₅H₇O₂]MoOF₃*, where the inhibitor's group is in square brackets", "doubts": ["Some of these results are doubtful; see the notes after them."], "notes_on_the_results": {"doubts": ["At 400 °C its product mostly falls back.", "Other bonds changed too, or an inhibitor was pushed up, and the energies include that."]}}], "notes_on_the_results": {"doubts": ["D3's coefficients for Mo switch near these structures, by a step of about 0.10 eV for each such atom, so HSE06-D3(BJ)'s values are less sure."]}}}, "comparison": {"about": "These are calculated steps on ideal slabs, and no forecast of whether or where a film grows, even where the methods agree. A rule that we built on such steps called 22 of 50 published cases of selective deposition rightly (44%), where always saying “no selectivity” gets 25. What follows comes from the same states as the rates above. The precursor's uptake is how often an empty site gains it for at least a second. Where the bound molecule stays that long, every collision is assumed to count, less any that a calculated saddle before that state turns back. Otherwise it's the collisions times the chance of its likeliest reaction that leaves its central atom there. It has a range where a product can fall back or carry that atom off, or where the whole molecule, if it ignored its neighbours, would fill most sites but leaves within a second, as the further step that uses that state up takes a second or no time. Where r²SCAN+rVV10 has a by-product leave within that second, its calculated exit is the further step, and gives no range. By our own criterion the inhibitor stays where a lone molecule takes the layer's form within 100 s at 100 Pa, and then can't return to the gas within a second. A form that loses an H to a metal, or an acidic one to a bare metallic nitride's N or a metal's adsorbed O (whose hop to the metal is assumed), stays instead unless it's over 0.2 eV uphill in free energy, with that H adsorbed or gone as H₂ at 0.1 Pa, and always where we lack the H's energy. The layer is then taken to be complete, unless heat removes one of its molecules, or takes one over the top of a scission on a metal (other than a β hydrogen's), within a second, which may only thin it, and the precursor then has no rate. Nor has it where a form that wouldn't last crosses such a top, or loses one of two fragments other than H, sooner than it returns to the gas. Otherwise, where no form stays the surface is taken to be clean, though a few molecules may still break there, and where only another form does, whose layer wasn't calculated, the precursor has no rate. A layer is full by our own cut-off on what a further molecule gains, and a missing molecule's site is as it was before the inhibitor came. Further bonds, cross-links and reactions of a molecule's leftover ligands are left out, and only a few sorts of loss were searched. A form that has given off a by-product is assumed not to return, though on a hydroxylated oxide it might, by taking a neighbouring OH's proton.", "the_inhibitor's_fate": {"TiN(100)": {"note": "These leave out its decomposition, which has no calculated rate.", "r²SCAN+rVV10": ["stays unless it decomposes", "stays unless it decomposes", "stays unless it decomposes"], "rev-vdW-DF2": ["stays unless it decomposes", "stays unless it decomposes", "stays unless it decomposes"], "optB88-vdW": ["stays unless it decomposes", "stays unless it decomposes", "stays unless it decomposes"]}, "Al₂O₃": {"r²SCAN+rVV10": ["thins or decomposes", "thins or decomposes", "thins or decomposes"], "rev-vdW-DF2": ["thins or decomposes", "thins or decomposes", "thins or decomposes"], "optB88-vdW": ["thins or decomposes", "thins or decomposes", "thins or decomposes"], "HSE06-D3(BJ)": ["thins or decomposes", "thins or decomposes", "thins or decomposes"], "ωB97M-V": ["thins or decomposes", "thins or decomposes", "thins or decomposes"]}}, "log10_of_the_precursor's_uptake_on_TiN(100)_over_that_on_Al₂O₃": {"without the inhibitor": {"r²SCAN+rVV10": [0.0, 0.0, 0.0], "rev-vdW-DF2": [0.0, 0.0, 0.0], "optB88-vdW": [0.0, 0.0, 0.0], "spread": [0.0, 0.0, 0.0]}}, "at_400_C": {"the inhibitor": "By r²SCAN+rVV10, on TiN(100) the inhibitor stays unless it decomposes, and on Al₂O₃ it thins or decomposes. On TiN(100) the layer's form lasts only if the H that it loses is carried off. On TiN(100) no rate is given for the layer's loss by heat. On Al₂O₃ heat removes a better-held molecule of the layer in about 10^-6 s (C₅H₇O₂* + H* → Hacac, +1.2 eV). What that leaves can differ from the calculated gap.", "without the inhibitor": "By r²SCAN+rVV10, on TiN(100) the precursor binds by 5.3 eV and stays, and is assumed to be taken up at every collision, which is an upper limit, as any barrier on its way in is left out. On Al₂O₃ the precursor is taken up by reacting (O–H* + MoOF₄ → O–MoOF₃* + HF), at about 10^4 s⁻¹. Its calculated uptake is within tenfold on the two by all 3 methods. It's over 1 s⁻¹ on both by all 3 methods."}}, "run_times": {"about": "Measured hours of all the calculations that this pair draws on, most of which other records share. A card is a GPU.", "programs": ["dft", "dft", "PET-MAD-S 1.6.0", "dft-python", "simple-dftd3 1.7"], "r²SCAN+rVV10": {"core_hours": 2001.02}, "rev-vdW-DF2": {"core_hours": 147.42}, "optB88-vdW": {"core_hours": 184.12}, "HSE06-D3(BJ)": {"core_hours": 29.64, "card_hours": 0.12}, "ωB97M-V": {"core_hours": 27.54, "card_hours": 0.17}, "searches, and other runs": {"core_hours": 787.98, "card_hours": 0.41}}}